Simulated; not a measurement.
{"formula": "Sr2SiF8", "space_group": "C2/m", "property": "effective masses", "method": {"name": "r²SCAN without spin–orbit coupling or phonons, as the bare bands' conductivity masses, averaged over each edge's carriers at 300 K", "program": "The DFT code and BoltzTraP2 26.3.1", "known_error": "We have no test on bands as narrow as its holes', whose masses depend strongly on the functional, and whose real carriers often hop as small polarons, while in our tests the electrons' masses of 12 semiconductors were 8% off HSE06's."}, "notes": ["A carrier's mass is the harmonic mean over directions.", "The distance to the next band is the least at one k-point, among the states within 0.1 eV of the edge.", "Values are capped at 50 mₑ. A heavier mass is only rough, and the interpolation's noise can make it far too light.", "The remaining notes are on the crystal's structure and ground state.", "The gap of a halide in r²SCAN is typically 25 to 35% too narrow, by our tests."], "values": {"electron_mass_mₑ": 0.58, "electron_masses_by_direction_mₑ": {"along b": 0.48, "at 13° from [101]": 0.61, "at 22° from c": 0.68}, "electron_density_of_states_mass_mₑ": 0.58, "effective_density_of_conduction_states_at_300_K_per_cm3": 1.1e+19, "conduction_bottom_at": "Γ", "distance_to_the_next_conduction_band_eV": 1.86, "hole_mass_mₑ": 3.8, "hole_masses_by_direction_mₑ": {"along c": 1.3, "normal to the bc plane": "over 50", "along b": "over 50"}, "hole_density_of_states_mass_mₑ": 12, "effective_density_of_valence_states_at_300_K_per_cm3": 9.8e+20, "valence_top_at": "Γ", "distance_to_the_next_valence_band_eV": 0.1}, "structure": {"cell": {"a": 9.675, "b": 7.339, "c": 4.643, "beta": 109.6}, "sites": [["Sr", "4i", 0.333, 0, 0.6467], ["Si", "2a", 0, 0, 0], ["F", "4i", 0.1063, 0, 0.7849], ["F", "4i", 0.4056, 0, 0.1954], ["F", "8j", 0.1106, 0.1637, 0.2301]], "relaxed_in": "r²SCAN", "starting_structure": "a calculated one from the Alexandria database"}, "ground_state": {"method": "r²SCAN", "program": "dft", "energy_above_hull_meV_per_atom": 37, "magnetic_order": "none"}, "notes_on_the_results": {"notes": ["Holes, whose edge lies at Γ: 1.28 mₑ along c, 110 normal to the bc plane and 780 along b, with a harmonic mean of 3.79. Their density-of-states mass, with all bands and valleys, is 11.5 mₑ. At the edge's own wavevector, the next band lies 0.19 eV lower. Among the states within 0.1 eV of the edge, that vertical distance falls to about 0.10 eV."]}, "run_times": {"this_property": ["r²SCAN single point with band energies (11 atoms, 60 k-points, bands at 114 k-points): 9 s on 4 vCPUs (AMD EPYC).", "r²SCAN single point with band energies, 4 runs (11 atoms, 60 k-points): from 9 s (bands at 267 k-points) to 10 s (bands at 320 k-points) on 16 vCPUs (AMD EPYC), summing to 38 s.", "BoltzTraP2, band interpolation and Boltzmann transport (11 atoms, 5 bands, 638 irreducible k-points): 13 s on 4 vCPUs (AMD EPYC).", "Together these used 12 vCPU-minutes."]}}